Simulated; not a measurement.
{"formula": "Cs4CrS4", "space_group": "P4_2/nmc", "property": "effective masses", "method": {"name": "r²SCAN+rVV10 without spin–orbit coupling or phonons, as the bare bands' conductivity masses, averaged over each edge's carriers at 300 K", "program": "The DFT code and BoltzTraP2 26.3.1"}, "notes": ["A carrier's mass is the harmonic mean over directions.", "The distance to the next band is the least at one k-point, among the states within 0.1 eV of the edge.", "The moments are held in their order, which a real crystal may have lost at 300 K. Another order, even of nearly the same energy, can halve or double a heavy mass.", "The remaining notes are on the crystal's structure and ground state.", "Without a U, the gap in r²SCAN+rVV10 of a compound with moments on an open d shell can be several times too narrow.", "r²SCAN+rVV10 can choose the wrong magnetic order, or give one to a crystal that really has none."], "caution": "Some of these results are doubtful; see the notes after them.", "values": {"electron_mass_mₑ": 5.7, "electron_masses_by_direction_mₑ": {"in the ab plane": 4.5, "along c": 12}, "electron_density_of_states_mass_mₑ": 5.8, "effective_density_of_conduction_states_at_300_K_per_cm3": 3.5e+20, "conduction_bottom_at": "R", "distance_to_the_next_conduction_band_of_its_spin_eV": 0.0, "hole_mass_mₑ": 6.6, "hole_masses_by_direction_mₑ": {"in the ab plane": 6.0, "along c": 8.4}, "hole_density_of_states_mass_mₑ": 5.0, "effective_density_of_valence_states_at_300_K_per_cm3": 2.8e+20, "valence_top_at": "Γ", "distance_to_the_next_valence_band_of_its_spin_eV": 0.0}, "structure": {"origin_choice": 2, "cell": {"a": 9.44, "c": 7.169}, "sites": [["Cs", "8g", 0.25, 0.0335, 0.6062], ["Cr", "2a", 0.75, 0.25, 0.75], ["S", "8g", 0.25, 0.5566, 0.08]], "relaxed_in": "r²SCAN+rVV10", "starting_structure": "a calculated one from the Alexandria database"}, "ground_state": {"method": "r²SCAN+rVV10", "program": "dft", "energy_above_hull_meV_per_atom": 0, "magnetic_order": "antiferromagnetic", "kind_of_order_is_decided_in_this_method": false}, "notes_on_the_results": {"notes": ["The gap of these bands, 1.34 eV, is well under HSE06's, 2.47, but HSE06 can overstate the gaps of such compounds, so either may be the nearer.", "The remaining notes are on the crystal's structure and ground state.", "The magnetic order is undecided, since the lowest states are too close to rank with confidence. The spins lie 7.2 Å or more apart and hardly couple, so they would be paramagnetic at all but the lowest temperatures.", "The gap depends on the order: in r²SCAN+rVV10 and on the same k-points, another state, with a net moment of 2.0 μB per formula unit, has a gap that is 0.12 eV narrower."], "on_the_method": {"known_error": "We have no test on magnets or on bands as narrow as its electrons' and holes', whose masses depend strongly on the functional, and whose real carriers often hop as small polarons."}}, "run_times": {"this_property": ["r²SCAN+rVV10 single point with band energies, 5 runs (18 atoms, 72 k-points, spin-polarised): from 12 s (bands at 14 k-points) to 3.0 min (bands at 320 k-points) on 16 vCPUs, summing to 7.2 min.", "BoltzTraP2, band interpolation and Boltzmann transport (18 atoms, 10 bands, 88 irreducible k-points): 2 s on 4 vCPUs (AMD EPYC).", "Together these used 1.9 vCPU-hours."]}}